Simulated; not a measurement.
{"fragment": "CH2NH", "formula": "CH3N", "face": "Mo₅Si₃(110)", "about": "Part of a network of reactions for the thermal atomic layer deposition of Mo5Si3 on itself. The slab was cut from the crystal at rev-vdW-DF2's lattice (a = 9.661, c = 4.905 Å), and is 6.8 Å thick, with its lowest 39% of atoms held and Si outermost. In rev-vdW-DF2 it had the lowest surface energy of 18 endings of 3 low-index faces that aren't polar, each in its smallest cell, at chemical potentials midway between those of the film's equilibria with its two neighbouring solids. In rev-vdW-DF2's tests of this slab with Cl, CO and an adatom, a finer k-mesh than the energies' moved an energy of adsorption by up to 0.01 eV (0.7%), a wider cell (where the site was the same) by 0.010 eV (0.5%), and more held layers by 0.11 eV (5.8%), where the percentages are of those energies' mean size.", "method": "Plane-wave PAW DFT. rev-vdW-DF2 made the structures and vibrations, from starts that learned potentials proposed, and r²SCAN+rVV10, optB88-vdW and RPBE are single points on those structures. optB88-vdW is close kin to rev-vdW-DF2, so their agreement shows little, and RPBE has no dispersion, so it binds large fragments too weakly. A star marks what is adsorbed. Each fragment is alone in its cell on a clean face, where a film that grows is crowded and rough. Energies are electronic, with no zero-point energy unless they say so. The slab is Mo30Si24, with its lowest 21 atoms held, in a cell of 1.01 nm² by 22.5 Å, with a dipole correction. Its k-mesh is 2×2 shifted for structures and 3×3 for energies, which are extrapolated from a Gaussian smearing of 0.2 eV. Each energy had a search for lower electronic states. rev-vdW-DF2's also tested for a magnet, and the other methods have spin only where it found one. Free molecules and solids were relaxed in rev-vdW-DF2 too, in cells and meshes of their own, and each method has one cutoff for them and the slab. Atoms count as bonded within 1.22 times the sum of their covalent radii plus 0.1 Å, and hollows of different stacking aren't told apart. Wavenumbers are with the slab held still, so by the reduced mass the stretch of a bond to one of its atoms is too low, by up to about half where that atom is much the lighter.", "search": "The learned potential PET-MAD relaxed 40 starts, which were made by docking it at random sites. It then tried 16 changes to the lowest. Another learned potential relaxed 96 more starts. DFT relaxed 3 of the proposed structures.", "known_errors": ["Against 9 binding energies of H, O and small molecules on Ru, Rh and Ir, derived from measurements, the mean absolute error was 0.33 eV (29% of the mean size) in rev-vdW-DF2, 0.49 (43%) in r²SCAN+rVV10, 0.33 (29%) in optB88-vdW and 0.29 (25%) in RPBE. In rev-vdW-DF2, all of them were too strong. RPBE's error is mostly that of NH₃ and two alkanes, which it binds too weakly or not at all. In rev-vdW-DF2, 7 differences between them of over 0.2 eV (0.61 on average) were 25% off, and 100% had the right sign. So rev-vdW-DF2 missed our pass mark (0.2 eV and 25%, with differences under 50% off and 85% right in sign). Trends between faces are barely tested. No measured case had a halogen, a precursor or a large ligand, or was on Mo or a compound.", "A random 75 early fragments were searched again, about three times as hard and from another seed. In rev-vdW-DF2 that found a state over 0.1 eV lower (3% of a mean formation energy) in 6 of them, by at most 0.8 eV. The larger ones among them had had about 50 to 65 starts on PET-MAD, where later ones have 112."], "adsorption_energy_eV": {"reaction": "CH2NH(g) → CH2NH*", "rev-vdW-DF2": -2.27, "r²SCAN+rVV10": -2.44, "optB88-vdW": -2.23, "RPBE": -1.39, "range": "1.05 eV, 50% of their mean size (0.21 eV without RPBE)", "signs": "agree"}, "formation_energy_eV": {"reaction": "CH4(g) + NH3(g) → CH2NH* + 2 H2(g)", "rev-vdW-DF2": 0.14, "r²SCAN+rVV10": 0.25, "optB88-vdW": 0.12, "RPBE": 1.07, "range": "0.95 eV, 241% of their mean size (0.13 eV without RPBE)", "signs": "agree"}, "desorption": {"about": "Whole, by detailed balance with an ideal gas, assuming that every collision sticks with no barrier, on 15 sites a nm². It may react sooner. The adsorbate's atoms vibrate harmonically on a rigid slab, with imaginary modes and those under 50 cm⁻¹ raised to that, which understates the entropy of what is loosely bound.", "°C": [200, 300, 400], "rev-vdW-DF2_zero_point_change_on_adsorbing_eV": 0.1, "free_energy_of_adsorption_at_10_Pa_eV": {"rev-vdW-DF2": [-0.86, -0.58, -0.3], "r²SCAN+rVV10": [-1.03, -0.75, -0.47], "optB88-vdW": [-0.83, -0.55, -0.27], "RPBE": [0.02, 0.3, 0.58]}, "log10_rate_constant_per_s": {"rev-vdW-DF2": [-5.0, -1.0, 1.8], "r²SCAN+rVV10": [-6.8, -2.5, 0.6], "optB88-vdW": [-4.6, -0.7, 2.1], "RPBE": [4.4, 6.8, 8.4], "range": [11.2, 9.3, 7.8], "range_without_RPBE": [2.2, 1.8, 1.5]}}, "in_rev-vdW-DF2": {"bonded": "C to 1 Si; N to 2 Mo", "bonds_to_the_slab_Å": {"C1–Si(s)": [1.95], "N4–Mo(s)": [2.13, 2.13]}, "own_bonds_Å": {"C1–H2": 1.11, "C1–H3": 1.11, "C1–N4": 1.47, "N4–H5": 1.02}, "bader_charge_e": -1.04, "bader_charges_e": {"C1": -0.3, "H2": 0.01, "H3": 0.01, "N4": -1.13, "H5": 0.36}, "work_function_eV": {"clean": 4.92, "with_it": 4.54}, "d_band_centre_of_the_bonded_atoms_when_clean_eV": -0.32, "largest_move_of_a_slab_atom_Å": 0.29, "wavenumbers_cm-1": "251 277 415 477 562 708 751 991 1083 1130 1250 1395 2870 2926 3353", "poses_and_their_eV_above_it_on_the_structures_mesh": [["C to 1 Si; N to 2 Mo", 0.0], ["C to 1 Si; N to 1 Mo and 1 Si", 0.21], ["C to 1 Mo; N to 2 Mo", 0.47]], "structure_Å": "C1 0.00 0.00 0.96; H2 -0.39 -0.87 1.52; H3 0.83 0.46 1.52; N4 -1.05 0.98 0.65; H5 -1.49 1.38 1.49; Si(s) 0.65 -0.61 -0.77; Mo(s) -0.47 2.29 -0.93; Mo(s) -2.32 0.30 -0.93"}, "run_times": ["a search for a fragment's poses with the learned potential PET-MAD (59 atoms): 126 s on 16 vCPUs (AMD EPYC).", "relaxations with a learned potential, and not DFT (59 atoms): 22 s on one shared H100.", "rev-vdW-DF2 relaxation of a slab, 4 runs (54 to 59 atoms): 20 to 86 s each on 16 vCPUs (AMD EPYC).", "rev-vdW-DF2 single point on a slab, with a search for lower electronic states, 3 runs (54 to 59 atoms): 14 to 222 s each on 16 vCPUs (AMD EPYC, Intel Xeon).", "r²SCAN+rVV10 single point on a slab, with a search for lower electronic states, 2 runs (54 to 59 atoms): 104 to 105 s each on 16 vCPUs (AMD EPYC, Intel Xeon).", "optB88-vdW single point on a slab, with a search for lower electronic states, 2 runs (54 to 59 atoms): 19 to 59 s each on 16 vCPUs (AMD EPYC).", "RPBE single point on a slab, with a search for lower electronic states, 2 runs (54 to 59 atoms): 16 to 41 s each on 16 vCPUs (AMD EPYC).", "rev-vdW-DF2 force constants of an adsorbate by finite differences in the DFT code (59 atoms): 640 s on 16 vCPUs (Intel Xeon)."]}